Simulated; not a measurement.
{"formula": "MgV3O4F4", "space_group": "Pm", "property": "relaxed structure and formation energy", "method": {"name": "r²SCAN+U (U = 1 eV on V)", "program": "dft", "known_error": "On oxides and halides with a U in our tests, it missed measured formation enthalpies by 0.03 eV per atom and volumes by 1% on average. Its competing phases and elements may have used any of our builds. Put on one zero, their energies agreed within 0.13 meV per atom in nine of ten, but about one magnetic run in fifty ended in another state."}, "notes": ["A learned potential took the relaxation's first steps, and DFT finished it. No distortion of lower symmetry was looked for, except any that an order of spins or orbitals brings, so the crystal may be unstable against one.", "The hull is built from a list of measured and predicted phases of these elements, in the same method. Most of those were relaxed by a learned potential and then loosely by DFT, which in a few left the potential's cell as it was.", "The energies of the metals with a U, and of O₂, F₂ and Cl₂, each have a shift that is fitted to measured formation enthalpies.", "In our tests on fluorides of Cr and Co, the method favoured the metal's higher valence by about 0.2 eV per metal atom, which bears on the energy above the hull.", "A label such as V1 counts that element's sites, in the structure's order.", "The formation energy is relative to hcp Mg, V's fitted energy, O₂'s fitted energy and F₂'s fitted energy.", "In our tests on oxides, the gap in r²SCAN with a U missed measured ones by 0.5 eV on average, and was about as often too wide as too narrow.", "r²SCAN+U can choose the wrong magnetic order, or give one to a crystal that really has none."], "caution": "Some of these results are doubtful; see the notes after them.", "values": {"formation_energy_eV_per_atom": -2.922, "energy_above_hull_meV_per_atom": 87, "band_gap_eV": 0.62, "gap_is_direct": false, "least_direct_gap_eV": 0.66, "density_g_per_cm3": 3.77, "volume_Å3_per_atom": 11.64, "magnetic_order": "ferromagnetic", "kind_of_order_is_decided_in_this_method": false, "net_moment_μB_per_formula_unit": 5.0, "dimensions_of_bonding": 3, "is_polar": true, "nearest_neighbours_Å": {"V–O": 1.85, "Mg–F": 1.97}, "neighbours": {"Mg": "6 F (1 at 1.97, 1 at 1.99 and 4 at 2.00 Å) [MgF₆ octahedron, angles 79 to 100°]", "V1": "6 O at 1.88 to 1.99 Å [VO₆ octahedron, angles 79 to 102°]", "V2 and V3": "3 O at 1.85 to 1.95 Å and 3 F at 2.08 to 2.11 Å [VO₃F₃ octahedron, uneven bonds, angles 74 to 105°]", "O1, O2 and O4": "3 V at 1.85 to 1.98 Å", "O3": "3 V (1 at 1.85 and 2 at 1.99 Å)", "F1 and F2": "1 Mg at 1.97 to 1.99 Å and 2 V at 2.10 to 2.11 Å", "F3 and F4": "2 Mg at 2.00 Å and 1 V at 2.08 Å"}, "shortest_distances_of_other_pairs_Å": {"V–V": 2.88, "Mg–Mg": 3.07, "Mg–V": 3.21}, "lowest_mixture_of_other_formulas": [{"formula": "V2O3F", "space_group": "Imma", "share_of_atoms": 0.5, "formation_energy_eV_per_atom": -2.67, "structure_is_from": "the Materials Project"}, {"formula": "MgF2", "space_group": "P4_2/mnm", "share_of_atoms": 0.25, "formation_energy_eV_per_atom": -3.849, "structure_is_from": "the Materials Project"}, {"formula": "VOF", "space_group": "Pmn2_1", "share_of_atoms": 0.25, "formation_energy_eV_per_atom": -2.847, "structure_is_from": "our own calculations"}], "energy_above_that_mixture_meV_per_atom": 87}, "structure": {"cell": {"a": 4.742, "b": 3.071, "c": 9.596, "beta": 90.17}, "sites": [["Mg", "1a", 0, 0, 0], ["V", "1a", 0.4614, 0, 0.496], ["V", "1b", 0.5051, 0.5, 0.7494], ["V", "1b", 0.9668, 0.5, 0.293], ["O", "1a", 0.1712, 0, 0.3628], ["O", "1a", 0.6814, 0, 0.6602], ["O", "1b", 0.2785, 0.5, 0.5923], ["O", "1b", 0.6573, 0.5, 0.4101], ["F", "1a", 0.3055, 0, 0.862], ["F", "1a", 0.7764, 0, 0.1754], ["F", "1b", 0.173, 0.5, 0.1025], ["F", "1b", 0.7981, 0.5, 0.9111]], "relaxed_in": "r²SCAN+U (U = 1 eV on V)", "before_relaxation": {"source": "a calculated one from the Materials Project", "space_group": "Pm", "cell": {"a": 4.871, "b": 3.119, "c": 9.751, "beta": 90.26}, "sites": [["Mg", "1a", 0, 0, 0], ["V", "1a", 0.4478, 0, 0.4959], ["V", "1b", 0.5041, 0.5, 0.751], ["V", "1b", 0.9525, 0.5, 0.2936], ["O", "1a", 0.1564, 0, 0.3662], ["O", "1a", 0.6729, 0, 0.6586], ["O", "1b", 0.2729, 0.5, 0.5939], ["O", "1b", 0.64, 0.5, 0.4096], ["F", "1a", 0.3048, 0, 0.8636], ["F", "1a", 0.772, 0, 0.1739], ["F", "1b", 0.1643, 0.5, 0.1038], ["F", "1b", 0.799, 0.5, 0.9106]]}}, "notes_on_the_results": {"notes": ["Through its 6 F, Mg shares edges with 2 Mg and 2 V, and corners with 4 V. Through its 6 O, V1 shares edges with 4 V, and corners with 4 V (V–O–V 127 to 129°). Through its 3 O and 3 F, V2 shares edges with 4 V, and corners with 4 Mg. Through its 3 O and 3 F, V3 shares edges with 2 Mg and 2 V, and corners with 4 V (V–O–V 127 to 129°).", "Another structure of this formula, one from the Materials Project in space group Pm too, is level with the crystal, and has nearly the same volume.", "The magnetic order is undecided, since the lowest states are too close to rank with confidence.", "Occupations of the d shells' natural orbitals, out of 1 for each spin, with U = 1 eV on V: V1, majority 0.97, 0.38, 0.35, 0.31, 0.19 and minority 0.30, 0.27, 0.15, 0.14, 0.09; V2, majority 0.97 × 2, 0.28, 0.22, 0.16 and minority 0.22, 0.18, 0.10, 0.08, 0.07; V3, majority 0.98, 0.93, 0.26, 0.22, 0.17 and minority 0.20, 0.18, 0.11, 0.09, 0.06.", "The electrons with a U may settle in several states, and this is the lowest that a search found in this cell.", "The band gap is indirect, from the zone-boundary point k = (0, 0.5, 0) to a point near k = (0, 0.28, 0.49). Both edges of the gap belong to the majority spin. The least direct gap within one spin lies at a point near k = (0, 0.28, 0.5). Here k is in the reciprocal axes of the conventional cell."]}, "run_times": {"relaxation_and_ground_state": ["The learned potential PET-OMat, first guess at the structure, which DFT may not use (12 atoms): 13 s on 4 vCPUs (AMD EPYC).", "r²SCAN+U single point, 13 runs (12 atoms): from 11 s (32 k-points, spin-polarised, light settings) to 31 s (144 k-points, spin-polarised, light settings) on 4 vCPUs (AMD EPYC), summing to 5.2 min.", "r²SCAN+U single point, 24 runs (spin-polarised): from 10 s (24 atoms, 72 k-points, light settings) to 74 s (24 atoms, 128 k-points) on 16 vCPUs (AMD EPYC), summing to 8.4 min.", "r²SCAN+U search for the lowest filling of the orbitals, 2 runs (12 atoms, 18 k-points, spin-polarised, light settings): 20 s to 2.5 min each on 4 vCPUs (AMD EPYC).", "r²SCAN+U relaxation, 2 runs (spin-polarised): 25 s (12 atoms, 120 k-points, 8 steps) and 1.7 min (24 atoms, 60 k-points, 10 steps) on 16 vCPUs (AMD EPYC).", "r²SCAN+U single point with band energies, 3 runs (12 atoms, 256 k-points, spin-polarised): from 15 s (bands at 24 k-points) to 29 s (bands at 223 k-points) on 16 vCPUs (AMD EPYC), summing to 60 s.", "Together these used 3.6 vCPU-hours."]}}